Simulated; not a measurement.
{"formula": "NaFeMo2O8", "space_group": "C2/c", "property": "refractive index and optical absorption", "method": {"name": "r²SCAN+U by independent particles, moved to HSE06's gap, without excitons, local fields, phonons or spin–orbit coupling", "program": "dft", "known_error": "We have no test on magnets, and in our tests on 54 other crystals with direct gaps over 1.2 eV, it missed the refractive index measured below the gap by 3% on average."}, "notes": ["In a magnet one shift for all transitions is crude, and those within an ion's own shell, which colour many such crystals, are missing.", "The onsets share the error of HSE06's gap. In our tests on 44 magnetic insulators of 3d metals, HSE06 missed the measured gap, mostly an edge of absorption, by 0.7 eV on average, and was usually too wide.", "The remaining notes are on the crystal's structure and ground state.", "In our tests on oxides, the gap in r²SCAN with a U missed measured ones by 0.5 eV on average, and was about as often too wide as too narrow.", "r²SCAN+U can choose the wrong magnetic order, or give one to a crystal that really has none."], "structure": {"cell": {"a": 9.894, "b": 5.265, "c": 13.617, "beta": 91.03}, "sites": [["Na", "4e", 0, 0.0755, 0.25], ["Fe", "4a", 0, 0, 0], ["Mo", "8f", 0.1778, 0.4644, 0.6194], ["O", "8f", 0.0792, 0.1773, 0.6182], ["O", "8f", 0.103, 0.317, 0.0369], ["O", "8f", 0.1512, 0.1002, 0.4148], ["O", "8f", 0.1723, 0.3976, 0.2339]], "relaxed_in": "r²SCAN+U (U = 2.5 eV on Fe and 2.7 eV on Mo)", "starting_structure": "a calculated one from the Materials Project"}, "values": {"refractive_index_at_long_wavelengths": 1.98, "electronic_permittivity": 3.94, "refractive_index_at_589_nm": 2.05, "birefringence_at_long_wavelengths": 0.01, "birefringence_at_589_nm": 0.008, "abbe_number": 20, "onset_of_direct_absorption_at_1_per_μm_eV": 3.82, "onset_above_band_gap_eV": 0.05, "onset_of_direct_absorption_at_10_per_μm_eV": 4.38, "direct_absorption_at_589_nm_per_μm": 0, "efficiency_of_an_ideal_solar_cell_0.5_μm_thick_by_direct_absorption_percent": 0.2}, "ground_state": {"method": "r²SCAN+U", "program": "dft", "energy_above_hull_meV_per_atom": 2, "magnetic_order": "antiferromagnetic"}, "notes_on_the_results": {"notes": ["Every transition is moved up by 0.96 eV, which makes the least direct gap 3.78 eV, as in HSE06. That is also its band gap.", "The transition across r²SCAN+U's least direct gap is forbidden or nearly so: its Kane energy 2|p|²/m is under 0.01 eV. The first transition at that point whose mean Kane energy is 1 eV or more lies 0.84 eV higher.", "Some polarisation reaches 1 per μm at 3.81 eV, and at 4.11 eV all of them do, a spread of 0.30 eV. The first polarisation lies along b and the last at 7° from a, 90° apart.", "Up to 11 eV, the mean ε₂, smoothed, has peaks of 3.3 at 4.7 eV, 5.7 at 6.3 eV and 5.0 at 8.7 eV."]}, "run_times": {"this_property": ["HSE06 single point with band energies (96 atoms, 3 k-points, bands at 1 k-point, spin-polarised): 1.9 min on 32 vCPUs (AMD EPYC).", "r²SCAN+U single point with independent-particle optics (96 atoms, 32 k-points, 416 empty bands, spin-polarised): 4.7 h on 32 vCPUs (Intel Xeon).", "r²SCAN+U single point with independent-particle optics (96 atoms, 32 k-points, 1 k-point for the optics, 271 empty bands, spin-polarised): 12 min on 16 vCPUs (AMD EPYC).", "Together these used 153 vCPU-hours."]}}